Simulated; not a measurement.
{"formula": "Ag2PO4", "space_group": "P2_1/m", "property": "orbital make-up of the electronic states", "method": {"name": "r²SCAN, with Löwdin's projections of the states", "program": "our DFT code", "known_error": "In our tests on 61 crystals, our DFT code and VASP agreed within 0.05 eV on a centre and 1 point on a share nine times in ten, but another choice of orbitals often changes a share by 10 to 60% of itself, and typically moves a centre by 0.1 eV, or by 0.3 for an early metal's d and 0.7 for a metal's p."}, "notes": ["Our DFT code projects the states on free atoms' orbitals, made orthogonal by Löwdin's method, and our own script averages over energy, so counts and shares are approximate.", "A shell's centre is the mean energy of the middle 80% of its filled states, over all its element's atoms, and its marks are the means around their 10% and 90% points. Its count includes its share of the bonds, so a formally empty shell has one too.", "What a shell has below the lowest energy that is counted, as in the 2s bands of N, O and F, is left out, so its count can be short.", "Energies are from the Fermi level, and states are counted down to −12 eV. A shell may have gaps between its marks, so its centre is a mean and needn't be a level. Weight in a distant band can pull a mark far out, and the centre too.", "Densities of states are of both spins, and are converged to about 5%, except beside narrow peaks and in dips. Those at the Fermi level are averaged over about 0.1 eV, so beside a steep edge they take in its tail.", "The rest of the states lies in shells that aren't named, such as most elements' outer s, or in no orbital, as between the atoms. Most metals' empty p shells aren't projected on, so their neighbours' counts and shares take in part of that weight.", "The remaining notes are on the crystal's structure and ground state.", "Without a U, r²SCAN can turn an insulating oxide or halide with moments into a metal.", "r²SCAN can give a metal moments that are too large, or that the real one lacks, and can choose the wrong order."], "caution": "The crystal's structure or ground state is in some doubt; see the notes after the results.", "structure": {"cell": {"a": 6.001, "b": 5.95, "c": 6.188, "beta": 107.19}, "sites": [["Ag", "2e", 0.1375, 0.25, 0.0397], ["Ag", "2e", 0.6554, 0.25, 0.3943], ["P", "2e", 0.6269, 0.25, 0.8522], ["O", "2e", 0.3725, 0.25, 0.8439], ["O", "2e", 0.793, 0.25, 0.0982], ["O", "4f", 0.3134, 0.5443, 0.2775]], "relaxed_in": "r²SCAN", "starting_structure": "a calculated one from the Alexandria database"}, "values": {"filled_shells": {"Ag 4d": {"electrons_per_atom": 9.7, "centre_eV": -2.27, "lower_mark_eV": -4.4, "upper_mark_eV": -1.0}, "P 3p": {"electrons_per_atom": 1.1, "centre_eV": -5.87, "lower_mark_eV": -6.7, "upper_mark_eV": -2.6}, "O 2p": {"electrons_per_atom": 5.0, "centre_eV": -3.79, "lower_mark_eV": -6.9, "upper_mark_eV": -0.9}}, "states_at_the_fermi_level_per_eV_per_atom": 0.25, "mean_states_per_eV_per_atom_in_ranges_from_the_fermi_level": {"−1.5 to 0 eV": 0.75, "−0.3 to 0 eV": 0.28, "0 to 0.3 eV": 0.39, "0 to 1.5 eV": 0.094}, "shares_at_the_fermi_level_percent": {"O 2p": 50, "Ag 4d": 46, "the rest": 4}, "states_at_the_fermi_level_per_eV_per_atom_of_its_element": {"Ag 4d": 0.41, "P 3p": 0.008, "O 2p": 0.22}}, "ground_state": {"method": "r²SCAN", "program": "our DFT code", "energy_above_hull_meV_per_atom": 106, "magnetic_order": "ferromagnetic", "kind_of_order_is_decided_in_this_method": false}, "notes_on_the_results": {"notes": ["Within 1.5 eV of the Fermi level the density of states, per eV and atom and averaged over about 0.1 eV, is highest (1.14) at the lower end of that range. Within 1.5 eV of the Fermi level it is lowest (0.000) at +1.40 eV.", "The remaining notes are on the crystal's structure and ground state.", "The crystal's relaxation moved far from the starting structure.", "The crystal lies 106 meV per atom above another structure of this formula, one built by analogy with a form of Ag₂SO₄, in space group Fddd.", "The magnetic order is undecided, since the lowest states are too close to rank with confidence."]}, "run_times": {"this_property": ["Our DFT code, r²SCAN single point with density of states (14 atoms, 6×6×6 k-mesh, 1,452-point k-mesh for the density of states, spin-polarised): 2.7 min on 16 vCPUs (Intel Xeon)."]}}